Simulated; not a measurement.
{"material": "amorphous SiO₂/largely crystalline HfO₂ with an oxide layer of 75% Ba and 25% W", "family": "dipole layers between amorphous silica and largely crystalline hafnia", "design": {"dopant": "W", "codopant": "Ba", "share": 75}, "added_cations_1e14_per_cm2": {"Ba": 5.44, "W": 1.81}, "method": "Learned potentials made this structure. NEP89 quenched the two films, and PET-MAD relaxed them, and then, with every mass set to 25 u, melted the middle of the stack at 5000 K, held it at 3200 K for 4.5 ps, cooled it to 1400 K in 9 ps and then to 100 K, and relaxed it. r²SCAN at 500 eV (PAW, Γ point, dipole correction) then relaxed it for up to 12 steps, towards 0.12 eV/Å. Atoms tagged 0 stayed where the potentials put them, and those tagged 2 moved as one body. The undoped stacks' and crystalline oxides' values were calculated beforehand in the DFT code, with the same PAW files. A threshold shift is the vacuum step of a blank, which is the same stack with a layer of HfO₂, less this stack's.", "check_against_measurements": "This method missed its check: for six elements, differences between mean shifts were 0.32 V off, where 0.25 was allowed and predicting no change gives 0.44. That supports a large change's direction, and not its size. The other quantities are unchecked. No measured shift was compared for Ba. No measured shift was compared for W.", "limits": "There is no silicon channel, gate metal or fixed charge, and the layer was put at the interface by hand. The potentials have no explicit long-range electrostatics. PET-MAD's energies favour large dipoles more than r²SCAN's do, so it probably exaggerates differences between layers. The slab's free faces can set its gap. The melt's height is fixed by an assumed volume for each oxide, which the added thickness mostly repeats.", "note": "This is one small glass. Its step scatters from glass to glass by 0.6 to 1.2 V, depending on the layer, so only the mean of many is a prediction. A state's shares are as the DFT code divides it among the atoms, and another division would give other shares.", "zero_of_the_shifts": "The blank only adds HfO₂ to HfO₂, which should shift nothing, yet its vacuum step lies 0.26 ± 0.05 V from that of the stack with no layer, for an unknown cause. So the zero of these shifts is unsure by about that much, and those from the blank were mostly more negative than the measured ones.", "threshold_shift_of_all_cells_V": {"mean": -1.109, "standard_error": 0.077, "cells": 126, "mean_from_the_stack_with_no_layer": -0.844}, "r2SCAN": {"vacuum_step_hafnia_less_silica_eV": -0.53, "slab_gap_eV": 2.459, "highest_filled_state_shares": {"Si": 0.03, "O": 0.96, "Hf": 0.0, "W": 0.0, "Ba": 0.02}, "lowest_empty_state_shares": {"Si": 0.0, "O": 0.41, "Hf": 0.04, "W": 0.54, "Ba": 0.01}, "threshold_shift_V": -0.865, "largest_force_left_eV_per_angstrom": 0.932, "dopants": {"Ba": {"effective_coordination_number": 5.09, "oxygen_bond_angstrom": 2.698, "share_of_its_oxygens_on_Si": 0.68, "share_of_its_oxygens_on_Hf": 0.32}, "W": {"effective_coordination_number": 3.84, "oxygen_bond_angstrom": 1.781, "share_of_its_oxygens_on_Si": 0.0, "share_of_its_oxygens_on_Hf": 0.43}}, "Si_O_Si_bridges": 41, "oxygens_on_one_Si": 13, "O_O_bonds": 0}, "structure_from_the_learned_potentials": {"cell_angstrom": [10.5, 10.5, 30.0], "elements": "Si O O Si O O O O O O O O O O Si O O O O Si O Si O Si O O O Si O O Si O Si Si O O O O O Si O O Si Si Si Si Si O O O O O O Si Si O O O Si Si Si Si O O O O O O Si Si O O O O Hf O O Hf Hf O O Hf O O O O O Hf Hf O O Hf Hf O O Hf O O O O O Hf O O O Hf Hf Hf O O Hf O O O Hf O O O O O O O O Hf O Hf Hf Hf Hf O O O O O O O O Hf Hf Hf Hf O O O O O O W Ba Ba Ba O O O O Ba O O O Ba O Ba W O", "tags": "10011111001101001000000010101101100110010001010000011001001111001111100122122122222111111222112121112121222112121222112211221121211122121222111111111111111111111111", "positions_angstrom": [[5.334, 5.504, 9.999], [6.033, 1.217, 6.341], [3.886, 8.082, 8.657], [8.873, 5.006, 16.618], [8.44, 10.436, 12.753], [9.083, 4.752, 15.029], [10.002, 0.725, 9.851], [5.445, 7.006, 10.684], [4.447, 2.524, 8.068], [1.002, 2.716, 5.304], [2.144, 3.727, 11.975], [6.212, 1.257, 12.968], [8.086, 0.843, 8.027], [1.678, 7.788, 9.899], [3.244, 1.565, 8.597], [6.092, 9.52, 7.873], [2.249, 4.888, 14.389], [9.304, 9.105, 8.076], [6.905, 5.936, 6.07], [1.547, 9.244, 5.908], [5.449, 5.414, 8.32], [9.769, 4.477, 8.537], [0.288, 3.91, 7.436], [2.596, 6.413, 6.031], [7.119, 6.226, 13.022], [10.462, 9.365, 5.629], [7.939, 9.664, 10.165], [6.982, 0.121, 7.043], [0.037, 5.084, 12.864], [6.483, 4.679, 10.878], [2.14, 1.703, 5.919], [10.326, 2.642, 13.987], [1.681, 5.036, 12.924], [4.805, 9.402, 8.844], [7.857, 9.764, 5.975], [9.553, 3.972, 9.952], [3.833, 4.615, 18.784], [8.753, 5.523, 7.846], [1.642, 5.239, 5.433], [3.338, 3.372, 10.96], [5.622, 3.816, 6.168], [9.032, 7.354, 6.012], [8.516, 5.862, 6.282], [5.046, 2.407, 13.186], [4.952, 2.414, 6.517], [6.973, 10.346, 13.373], [9.152, 8.893, 6.44], [4.192, 6.049, 6.011], [2.104, 0.169, 5.367], [2.278, 7.878, 5.326], [9.487, 4.816, 5.422], [2.721, 2.2, 9.981], [0.909, 8.735, 12.19], [5.515, 5.344, 6.684], [2.284, 7.912, 8.408], [5.241, 9.62, 10.362], [2.138, 6.531, 7.586], [2.01, 1.713, 7.555], [8.935, 10.299, 9.116], [2.05, 7.852, 11.541], [9.597, 4.014, 13.667], [6.894, 4.744, 12.539], [3.814, 0.082, 8.435], [1.738, 9.137, 7.511], [8.265, 3.823, 12.674], [6.917, 10.149, 14.964], [3.921, 4.725, 10.261], [4.562, 2.558, 11.622], [5.123, 8.447, 11.472], [0.465, 4.179, 5.846], [3.65, 2.209, 5.569], [6.136, 8.959, 12.671], [7.242, 10.056, 24.63], [1.994, 3.044, 24.647], [7.296, 8.38, 20.474], [1.995, 10.049, 24.635], [4.438, 6.542, 24.696], [2.186, 8.203, 20.621], [5.867, 3.045, 23.155], [9.682, 3.048, 24.693], [7.242, 3.052, 24.623], [0.622, 10.05, 23.163], [9.684, 6.552, 24.687], [6.142, 1.224, 18.957], [9.428, 8.247, 14.691], [8.583, 10.081, 20.778], [3.351, 3.046, 20.77], [4.785, 2.873, 19.336], [7.394, 4.692, 20.618], [1.994, 6.552, 24.645], [4.438, 3.039, 24.691], [0.624, 3.051, 23.172], [2.396, 4.87, 20.439], [8.846, 1.256, 18.905], [10.007, 4.799, 22.878], [4.87, 10.116, 19.268], [2.031, 8.297, 22.683], [0.817, 10.089, 20.995], [6.04, 10.088, 21.016], [1.019, 4.743, 18.96], [7.279, 8.299, 22.678], [10.349, 6.558, 19.051], [10.005, 8.301, 22.872], [0.821, 6.543, 20.998], [2.034, 4.802, 22.69], [8.537, 8.3, 24.26], [3.286, 1.292, 24.268], [7.503, 1.28, 20.528], [3.345, 6.66, 20.431], [7.28, 4.807, 22.674], [2.17, 1.308, 20.502], [4.437, 10.042, 24.694], [9.065, 5.188, 19.734], [9.684, 10.05, 24.686], [8.534, 1.3, 24.257], [7.277, 1.3, 22.672], [0.804, 1.338, 19.012], [3.743, 9.175, 17.649], [10.006, 1.303, 22.873], [4.751, 1.293, 22.872], [3.579, 1.286, 18.933], [6.183, 8.663, 18.851], [4.756, 4.796, 22.88], [3.286, 8.292, 24.269], [6.056, 2.954, 21.034], [5.397, 4.937, 17.411], [8.534, 4.799, 24.26], [10.041, 10.037, 19.357], [5.868, 10.045, 23.161], [0.846, 3.023, 20.993], [5.098, 3.11, 17.004], [6.427, 4.275, 18.952], [2.03, 1.304, 22.684], [4.754, 8.293, 22.878], [8.616, 2.966, 20.762], [7.244, 6.551, 24.639], [4.066, 8.78, 14.922], [0.625, 6.55, 23.168], [5.873, 6.546, 23.166], [3.289, 4.793, 24.274], [10.057, 3.091, 19.331], [6.557, 6.54, 20.966], [3.349, 9.876, 20.557], [1.584, 7.839, 16.074], [4.433, 6.593, 16.517], [2.132, 6.328, 12.062], [9.274, 3.636, 17.423], [3.41, 8.063, 16.32], [2.162, 2.809, 15.711], [6.844, 7.587, 15.16], [0.584, 0.82, 12.217], [3.556, 8.433, 11.866], [0.781, 10.358, 15.018], [9.008, 8.042, 19.476], [5.809, 3.866, 13.414], [8.922, 7.947, 11.757], [1.032, 8.336, 18.957], [3.935, 2.028, 14.214], [7.253, 5.366, 16.669], [7.683, 1.929, 10.747], [9.724, 6.302, 17.128], [7.448, 1.655, 16.553], [0.083, 8.97, 15.778], [9.744, 9.63, 17.211]]}, "structure_after_r2SCAN": {"cell_angstrom": [10.5, 10.5, 30.0], "elements": "Si O O Si O O O O O O O O O O Si O O O O Si O Si O Si O O O Si O O Si O Si Si O O O O O Si O O Si Si Si Si Si O O O O O O Si Si O O O Si Si Si Si O O O O O O Si Si O O O O Hf O O Hf Hf O O Hf O O O O O Hf Hf O O Hf Hf O O Hf O O O O O Hf O O O Hf Hf Hf O O Hf O O O Hf O O O O O O O O Hf O Hf Hf Hf Hf O O O O O O O O Hf Hf Hf Hf O O O O O O W Ba Ba Ba O O O O Ba O O O Ba O Ba W O", "tags": "10011111001101001000000010101101100110010001010000011001001111001111100122122122222111111222112121112121222112121222112211221121211122121222111111111111111111111111", "positions_angstrom": [[5.23, 5.39, 9.968], [6.033, 1.217, 6.341], [3.886, 8.082, 8.657], [8.377, 4.059, 16.403], [7.879, 10.189, 12.896], [8.878, 3.984, 14.886], [10.066, 0.686, 9.839], [5.227, 6.876, 10.663], [4.447, 2.524, 8.068], [1.002, 2.716, 5.304], [2.161, 3.737, 12.051], [5.646, 0.855, 13.307], [8.086, 0.843, 8.027], [1.555, 7.753, 9.825], [3.244, 1.565, 8.597], [6.092, 9.52, 7.873], [2.131, 5.093, 14.45], [9.304, 9.105, 8.076], [6.905, 5.936, 6.07], [1.547, 9.244, 5.908], [5.449, 5.414, 8.32], [9.769, 4.477, 8.537], [0.288, 3.91, 7.436], [2.596, 6.413, 6.031], [6.996, 5.942, 13.105], [10.462, 9.365, 5.629], [7.96, 9.671, 10.142], [6.982, 0.121, 7.043], [-0.076, 4.934, 12.937], [6.33, 4.564, 10.865], [2.14, 1.703, 5.919], [10.368, 2.355, 13.494], [1.557, 5.021, 12.939], [4.805, 9.402, 8.844], [7.857, 9.764, 5.975], [9.674, 4.059, 9.973], [3.303, 3.677, 18.592], [8.753, 5.523, 7.846], [1.642, 5.239, 5.433], [3.266, 3.309, 10.962], [5.622, 3.816, 6.168], [9.032, 7.354, 6.012], [8.516, 5.862, 6.282], [4.74, 2.228, 13.206], [4.952, 2.414, 6.517], [6.46, 9.91, 13.554], [9.152, 8.893, 6.44], [4.192, 6.049, 6.011], [2.104, 0.169, 5.367], [2.278, 7.878, 5.326], [9.487, 4.816, 5.422], [2.634, 2.154, 9.971], [0.662, 8.627, 12.125], [5.515, 5.344, 6.684], [2.284, 7.912, 8.408], [5.195, 9.52, 10.393], [2.138, 6.531, 7.586], [2.01, 1.713, 7.555], [8.967, 10.325, 9.097], [1.815, 7.784, 11.461], [9.485, 3.676, 13.418], [6.776, 4.51, 12.499], [3.814, 0.082, 8.435], [1.738, 9.137, 7.511], [8.164, 3.6, 12.429], [6.393, 9.488, 15.092], [3.817, 4.615, 10.186], [4.464, 2.399, 11.577], [4.862, 8.294, 11.417], [0.465, 4.179, 5.846], [3.65, 2.209, 5.569], [5.749, 8.63, 12.702], [6.59, 9.023, 24.373], [1.342, 2.012, 24.391], [6.637, 7.368, 20.204], [1.342, 9.017, 24.379], [3.786, 5.509, 24.44], [1.562, 7.187, 20.379], [5.215, 2.012, 22.899], [9.03, 2.016, 24.437], [6.59, 2.019, 24.367], [-0.03, 9.017, 22.907], [9.031, 5.519, 24.431], [5.5, 0.206, 18.688], [9.017, 7.915, 14.402], [7.924, 9.071, 20.526], [2.719, 2.022, 20.503], [4.149, 1.87, 19.063], [6.775, 3.664, 20.371], [1.342, 5.519, 24.389], [3.786, 2.007, 24.435], [-0.028, 2.018, 22.916], [1.792, 3.87, 20.207], [8.226, 0.296, 18.706], [9.355, 3.767, 22.621], [4.233, 9.081, 18.874], [1.378, 7.265, 22.427], [0.198, 9.064, 20.758], [5.363, 9.048, 20.711], [0.454, 3.769, 18.7], [6.626, 7.266, 22.422], [9.734, 5.574, 18.855], [9.353, 7.268, 22.615], [0.195, 5.518, 20.765], [1.381, 3.769, 22.434], [7.884, 7.267, 24.004], [2.634, 0.26, 24.012], [6.849, 0.263, 20.284], [2.726, 5.65, 20.231], [6.628, 3.775, 22.418], [1.566, 0.278, 20.239], [3.785, 9.009, 24.437], [8.473, 4.158, 19.535], [9.031, 9.017, 24.43], [7.881, 0.267, 24.001], [6.625, 0.268, 22.415], [0.181, 0.333, 18.81], [3.262, 8.111, 17.097], [9.354, 0.27, 22.617], [4.098, 0.26, 22.616], [2.949, 0.288, 18.647], [5.603, 7.648, 18.521], [4.104, 3.763, 22.624], [2.634, 7.259, 24.013], [5.408, 1.939, 20.776], [4.878, 3.982, 17.192], [7.882, 3.767, 24.004], [9.42, 9.033, 19.138], [5.216, 9.013, 22.905], [0.227, 2.028, 20.754], [4.381, 2.209, 16.747], [5.913, 3.148, 18.658], [1.378, 0.272, 22.427], [4.102, 7.261, 22.622], [7.978, 1.945, 20.562], [6.592, 5.518, 24.383], [3.749, 7.714, 14.464], [-0.028, 5.518, 22.912], [5.221, 5.513, 22.91], [2.637, 3.76, 24.017], [9.441, 2.093, 19.144], [5.916, 5.509, 20.678], [2.724, 8.829, 20.176], [1.054, 7.32, 15.647], [4.062, 5.637, 16.291], [1.951, 6.283, 12.016], [8.83, 2.694, 17.176], [2.947, 6.96, 15.757], [1.592, 2.544, 15.664], [6.688, 6.954, 15.459], [0.939, 0.708, 11.97], [3.292, 8.446, 11.701], [0.357, 10.115, 14.924], [8.364, 7.048, 19.231], [5.732, 3.554, 13.368], [8.628, 7.882, 11.82], [0.401, 7.32, 18.739], [3.374, 2.156, 14.002], [6.745, 4.231, 16.353], [7.264, 1.385, 11.038], [9.027, 5.412, 16.984], [6.845, 0.985, 16.514], [-0.278, 8.586, 15.472], [9.323, 8.845, 17.0]]}, "run_times": ["melt and quench of 2 cells with the learned potential PET-MAD, 64 runs (164 atoms): 1,806 to 5,911 s each on 4 vCPUs (AMD EPYC, Intel Xeon).", "r²SCAN relaxation, 127 runs (164 atoms): 127 to 850 s each on 16 vCPUs (AMD EPYC, Intel Xeon).", "HSE06 single point, 4 runs (164 atoms): 457 to 719 s each on 16 vCPUs (AMD EPYC)."]}